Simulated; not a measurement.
{"formula": "Ba2Cu3RhF12", "space_group": "R-3m", "property": "magnetic moments under pressure", "method": {"name": "r²SCAN, from cells of slightly less and more volume with the shape and atoms relaxed, at 0 K", "program": "dft", "known_error": "In our tests of r²SCAN on three strongly magnetic metals, the net moment's fall with pressure was within 12% of the measured one in two of them, but three times too small in YFe₂, and in 29 crystals whose d ln m/d ln V was 1 or more, another meta-GGA found no magnetic order in half, and typically differed by a factor of two in the rest."}, "notes": ["The remaining notes are on the crystal's structure and ground state.", "Without a U, r²SCAN can turn an insulating oxide or halide with moments into a metal.", "r²SCAN can give a metal moments that are too large, or that the real one lacks, and can choose the wrong order."], "caution": "Some of these results are doubtful; see the notes after them.", "structure": {"cell": {"a": 5.829, "c": 26.628}, "sites": [["Ba", "6c", 0, 0, 0.3835], ["Cu", "9d", 0.5, 0, 0.5], ["Rh", "3a", 0, 0, 0], ["F", "18h", 0.1578, 0.8422, 0.2044], ["F", "18h", 0.1663, 0.8337, 0.961]], "relaxed_in": "r²SCAN", "starting_structure": "a calculated one from the Alexandria database"}, "values": {"log_moment_slope_with_log_volume": 0.01, "hydrostatic_bulk_modulus_GPa": 49.9}, "ground_state": {"method": "r²SCAN", "program": "dft", "energy_above_hull_meV_per_atom": 109, "magnetic_order": "ferromagnetic", "kind_of_order_is_decided_in_this_method": false}, "notes_on_the_results": {"notes": ["With 2% less and more volume (steps of 0.02 in ln V), and the shape and atoms relaxed, in the same magnetic order, the pressure changes by +1.05 and −0.94 GPa, which is a bulk modulus of 49.9 GPa. Each 1% of volume changes a by 0.24% and c by 0.52%.", "The integral of the spin density's size, which is 0.13 μB per atom, changes by −0.02% when squeezed and by +0.01% when stretched, so d ln m/d ln V is 0.01. The net moment doesn't change.", "Its elastic constants didn't settle whether the structure is mechanically stable, and these results are for it with its symmetry kept.", "The remaining notes are on the crystal's structure and ground state.", "The magnetic order is undecided, since the lowest states are too close to rank with confidence.", "The ground state's Fermi level lies less than 0.1 eV above a gap of about 0.8 eV, with 1 electron between them for every 18 atoms, and about 0.4 eV below a gap of about 1.6 eV, with 2 holes between them for every 18 atoms."]}, "run_times": {"this_property": ["r²SCAN relaxation in a fixed cell, 5 runs (18 atoms, 392 k-points, spin-polarised): from 20 s (1 step) to 32 s (5 steps) on 16 vCPUs (AMD EPYC), summing to 2.4 min."]}}